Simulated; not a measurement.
{"step": "CH3C(CH)CH3* → CH3C(C)CH3* + H*", "face": "γ-TiAl(110)", "about": "Part of a network of reactions for the thermal atomic layer deposition of TiAl on itself. The slab was cut from the crystal at rev-vdW-DF2's lattice (a = 2.808, c = 4.064 Å), and is 8.4 Å thick, with its lowest 57% of atoms held and Al outermost. Its indices are those of the usual four-atom cell, whose a is √2 times that one. In rev-vdW-DF2 it had the lowest surface energy, by only 1 to 3%, of 8 endings of 5 low-index faces that aren't polar, each in its smallest cell, at chemical potentials midway between those of the film's equilibria with its two neighbouring solids. In rev-vdW-DF2's tests of this slab with Cl, CO and an adatom, a finer k-mesh than the energies' moved an energy of adsorption by up to 0.02 eV (1.3%), a wider cell (where the site was the same) by 0.02 eV (1.4%), and more held layers by 0.09 eV (6.0%), where the percentages are of those energies' mean size. The film is taken to be this form of the crystal, though it may grow in another, or be amorphous. The clean slab has no moment in rev-vdW-DF2, but r²SCAN+rVV10 has a magnetic state that is 5 meV an atom lower, which isn't used.", "method": "Plane-wave PAW DFT in our DFT code. rev-vdW-DF2 made the structures and vibrations, from starts that learned potentials proposed, and r²SCAN+rVV10, optB88-vdW and RPBE are single points on those structures. optB88-vdW is close kin to rev-vdW-DF2, so their agreement shows little, and RPBE has no dispersion, so it binds large fragments too weakly. A star marks what is adsorbed. Each fragment is alone in its cell on a clean face, where a film that grows is crowded and rough. Energies are electronic, with no zero-point energy unless they say so. The slab is Al48Ti36, with its lowest 48 atoms held, in a cell of 1.37 nm² by 25 Å, with a dipole correction. Its k-mesh is 2×2 shifted for structures and 3×3 for energies, which are extrapolated from a Gaussian smearing of 0.2 eV. Each energy had a search for lower electronic states. rev-vdW-DF2's also tested for a magnet, and the other methods have spin only where it found one. Wavenumbers are with the slab held still, so by the reduced mass the stretch of a bond to one of its atoms is too low, by up to about half where that atom is much the lighter. Reactants and products are each at their lowest found, and apart, from runs that aren't among those timed here. Atoms count as bonded within 1.22 times the sum of their covalent radii plus 0.1 Å, and hollows of different stacking aren't told apart.", "search": "The learned potential PET-MAD began 18 scans and 40 guesses with the bonds half made, and refined the lowest, which it also tried at 24 other places. Another learned potential climbed from 32 copies of the lowest tops. DFT tried 2 of the lowest paths, and a lower one may exist. Moves between sites and conformers are taken to be faster than the step. One calculator jumped between all these structures, which is the likely cause of any warning on its trajectory's energy.", "known_errors": ["Against 15 barriers of small molecules on Ru, Rh, Ir and NiAl, derived from measurements (three are those of functionals that match molecular beams, one of them RPBE), the mean absolute error was 0.41 eV (46% of the mean size) in rev-vdW-DF2, 0.50 (55%) in r²SCAN+rVV10, 0.35 (39%) in optB88-vdW and 0.16 (18%) in RPBE. On average rev-vdW-DF2 put the 7 from the gas 0.56 eV (77%) too low, the 5 splittings on the surface 0.29 eV (31%) too low and the 3 recombinations 0.28 eV (22%) too high. In rev-vdW-DF2, 29 differences between them of over 0.2 eV (0.87 on average) were 58% off, and 86% had the right sign. So rev-vdW-DF2 missed our pass mark (0.2 eV and 25%, with differences under 50% off and 85% right in sign). RPBE met it. Trends between faces are barely tested. No measured case had a halogen, a precursor or a large ligand, or was on Mo or a silicide.", "A random 162 steps were searched again on PET-MAD alone, about three times as hard and from another seed. In rev-vdW-DF2 its top was over 0.1 eV lower (about 14% of a typical barrier) in 24, and that much higher in 11. Only 10 of the lower ones were converged saddles that lead to the products, and those were at most 0.5 eV lower.", "As a test of the program alone, VASP made r²SCAN+rVV10 single points on the same structures for 1099 steps of smaller fragments without spin. Its barriers differed from our DFT code's by a mean 0.004 eV (0.6% of their mean size), and by at most 0.03."], "outcome": "The top is a saddle that was converged on DFT's forces, with a negative curvature along its mode. DFT relaxations from its two sides gave the structures before and after it. Those could stop at 0.05 eV/Å, so either may be a shelf and no true minimum.", "top_above_the_reactants_eV": {"rev-vdW-DF2": 0.37, "r²SCAN+rVV10": 0.39, "optB88-vdW": 0.39, "RPBE": 0.42, "range": "0.05 eV, 13% of their mean size (0.02 eV without RPBE)"}, "reaction_energy_eV": {"rev-vdW-DF2": -0.48, "r²SCAN+rVV10": -0.51, "optB88-vdW": -0.5, "RPBE": -0.38, "range": "0.13 eV, 28% of their mean size (0.03 eV without RPBE)", "signs": "agree"}, "rates": {"about": "By transition-state theory, at kT/h over the highest in free energy of the top and the two sides, with no tunnelling, diffusion or count of equivalent paths. Where two fragments meet, a constant is per site, and is to be multiplied by both coverages. The adsorbate's atoms vibrate harmonically on a rigid slab, with imaginary modes and those under 50 cm⁻¹ raised to that, which understates the entropy of what is loosely bound.", "°C": [200, 300, 400], "forward": {"rev-vdW-DF2_zero_point_change_to_the_top_eV": -0.15, "rev-vdW-DF2_prefactor_over_the_top_at_300_°C_per_s": "1.8e+13", "log10_rate_constant_per_s": {"rev-vdW-DF2": [10.8, 11.3, 11.7], "r²SCAN+rVV10": [10.6, 11.1, 11.5], "optB88-vdW": [10.7, 11.2, 11.6], "RPBE": [10.2, 10.9, 11.3], "range": [0.6, 0.4, 0.4], "range_without_RPBE": [0.2, 0.2, 0.2]}}, "backward": {"rev-vdW-DF2_zero_point_change_to_the_top_eV": -0.04, "rev-vdW-DF2_prefactor_over_the_top_at_300_°C_per_s": "7.4e+12", "log10_rate_constant_per_s": {"rev-vdW-DF2": [4.2, 5.8, 6.9], "r²SCAN+rVV10": [3.7, 5.3, 6.5], "optB88-vdW": [3.9, 5.5, 6.6], "RPBE": [4.7, 6.1, 7.2], "range": [1.0, 0.8, 0.7], "range_without_RPBE": [0.5, 0.5, 0.4]}}}, "in_rev-vdW-DF2": {"apart": {"CH3C(CH)CH3*": "C to 2 Al and 2 Ti; H to 1 Ti; C to 1 Al", "CH3C(C)CH3*": "C to 2 Al and 2 Ti; C to 1 Al", "H*": "H to 1 Al and 2 Ti"}, "along_the_path": {"before": {"eV_against_the_top_on_the_structures_mesh": -0.38, "parting_C1–H2_Å": 1.17, "bonded": "C to 2 Al and 2 Ti; H to 1 Ti; C to 1 Al"}, "top": {"eV_against_the_top_on_the_structures_mesh": 0.0, "parting_C1–H2_Å": 1.64, "bonded": "C to 2 Al and 2 Ti; H to 1 Al and 1 Ti; C to 1 Al"}, "after": {"eV_against_the_top_on_the_structures_mesh": -0.89, "parting_C1–H2_Å": 2.86, "bonded": "C to 2 Al and 2 Ti; H to 1 Al and 2 Ti; C to 1 Al"}}, "at_the_top": {"bonds_to_the_slab_Å": {"C1–Al(s)": [2.11, 2.22], "C1–Ti(s)": [2.17, 2.18], "H2–Ti(s)": [1.82], "H2–Al(s)": [1.98], "C3–Al(s)": [2.18]}, "own_bonds_Å": {"C1–C3": 1.46, "C3–C4": 1.52, "C3–C8": 1.52}, "bader_charge_e": -2.25, "bader_charges_e": {"C1": -1.42, "C3": -0.33, "C4": 0.01, "C8": 0.02}, "work_function_eV": {"clean": 4.29, "with_it": 4.08}, "d_band_centre_of_the_bonded_atoms_when_clean_eV": 1.13, "largest_move_of_a_slab_atom_Å": 0.29, "wavenumbers_cm-1": "923i 95 117 131 184 204 211 240 354 422 446 491 576 778 917 952 980 1024 1136 1230 1336 1355 1403 1416 1424 1435 1458 2865 2871 2924 2947 2989 2993", "structure_Å": "C1 0.00 0.00 0.44; H2 0.60 1.53 0.43; C3 -0.54 -0.04 1.79; C4 -0.35 -1.28 2.63; H5 0.65 -1.27 3.11; H6 -0.41 -2.21 2.04; H7 -1.10 -1.34 3.44; C8 -0.52 1.21 2.66; H9 -0.77 2.13 2.11; H10 -1.22 1.11 3.51; H11 0.49 1.37 3.09; Ti(s) 0.07 -1.39 -1.24; Ti(s) 0.02 1.32 -1.28; Al(s) 2.18 -0.14 0.06; Al(s) -2.10 -0.08 0.27; Al(s) 2.12 2.72 -0.02"}}, "run_times": ["a search for a fragment's poses with the learned potential PET-MAD (95 atoms): 672 s on 16 vCPUs (AMD EPYC).", "a search for a step's saddles with the learned potential PET-MAD (95 atoms): 813 s on 16 vCPUs (Intel Xeon).", "rev-vdW-DF2 search for a saddle and its ends in our DFT code, with the learned potential PET-MAD choosing the steps (95 atoms): 530 s on 16 vCPUs (AMD EPYC).", "rev-vdW-DF2 relaxation of a slab in our DFT code (84 atoms): 24 s on 16 vCPUs (AMD EPYC).", "rev-vdW-DF2 single point on a slab in our DFT code, with a search for lower electronic states, 3 runs (84 to 95 atoms): 22 to 397 s each on 16 vCPUs (AMD EPYC, Intel Xeon).", "r²SCAN+rVV10 single point on a slab in our DFT code, with a search for lower electronic states, 2 runs (84 to 95 atoms): 85 to 1,044 s each on 16 vCPUs (AMD EPYC, Intel Xeon).", "optB88-vdW single point on a slab in our DFT code, with a search for lower electronic states, 2 runs (84 to 95 atoms): 35 to 72 s each on 16 vCPUs (AMD EPYC, Intel Xeon).", "RPBE single point on a slab in our DFT code, with a search for lower electronic states, 2 runs (84 to 95 atoms): 26 to 40 s each on 16 vCPUs (AMD EPYC).", "searches for saddles and their ends with a learned potential, and not DFT (95 atoms): 20 s on one shared H100.", "rev-vdW-DF2 force constants of an adsorbate by finite differences in our DFT code, 2 runs (95 atoms): 494 to 954 s each on 16 vCPUs (AMD EPYC, Intel Xeon)."]}